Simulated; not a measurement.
{"formula": "AlSb", "space_group": "F-43m", "property": "the elastic constants, and the bulk, shear and Young's moduli, in HSE06+D3", "method": {"name": "small strains in HSE06, starting from the crystal as relaxed in HSE06+D3", "program": "dft", "run_in": "HSE06+D3", "as_run": ["The DFT code strained the relaxed crystal in HSE06+D3. Its stresses are corrected for a coarse k-mesh by runs of r²SCAN+rVV10."], "in_general": "The crystal is relaxed in HSE06, with D3 dispersion if its ground state is in HSE06+D3 or has layers, chains or molecules, and strained slightly along each independent direction, in its magnetic order. Each cell's atoms are relaxed on a coarse k-mesh, and r²SCAN's change of stress on a fine one corrects for that, except in magnetic, correlated or nearly gapless insulators. The moduli are Hill's means at 0 K. The DFT code relaxes the crystal and each strained cell's atoms, and gives the stresses. Our own scripts combine them and fit the constants."}, "notes": ["The DFT code strained the relaxed crystal in HSE06+D3. Its stresses are corrected for a coarse k-mesh by runs of r²SCAN+rVV10."], "values": {"bulk_modulus_in_HSE06+D3_in_GPa": 62, "shear_modulus_in_HSE06+D3_in_GPa": 34, "Young's_modulus_in_HSE06+D3_in_GPa": 86}, "structure": {"cell": {"a": 6.089}, "sites": [["Al", "4a", 0, 0, 0], ["Sb", "4c", 0.25, 0.25, 0.25]], "relaxed_in": "HSE06+D3", "starting_structure": "a measured one from the Crystallography Open Database"}, "notes_on_the_results": {"notes": ["Elastic constants in GPa (atoms relaxed under strains of about 1%): C₁₁ = 92.5, C₁₂ = 46.6, C₄₄ = 43.5.", "A polycrystal, by Hill's mean: bulk modulus 61.9 GPa, shear modulus 33.7 GPa, Young's modulus 85.5 GPa, Poisson's ratio 0.27.", "Held at the hybrid's lattice and not its own, and with its atoms relaxed, r²SCAN+rVV10 gives a bulk modulus of 66.3 GPa and a shear modulus of 32.5 GPa."]}, "run_times": {"this_calculation": ["r²SCAN+rVV10 relaxation in a fixed cell for the elastic constants, 3 runs (2 atoms, 7×7×7 k-mesh): from 4 s (1 step) to 13 s (3 steps) on 4 vCPUs (Intel Xeon), summing to 30 s.", "HSE06+D3 relaxation in a fixed cell for the elastic constants, 2 runs (2 atoms, 5×5×5 k-mesh, 3 steps): 15 to 17 s each on 16 vCPUs (Intel Xeon).", "r²SCAN+rVV10 single point for the elastic constants, 4 runs (2 atoms): from 3 s (5×5×5 k-mesh) to 4 s (7×7×7 k-mesh) on 4 vCPUs (Intel Xeon), summing to 15 s.", "Together these used 12 vCPU-minutes."]}}